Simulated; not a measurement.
{"formula": "YCrO4", "space_group": "I4_1/amd", "property": "relaxed structure and ground state", "method": {"name": "r²SCAN+D3", "program": "dft", "in_general": "The crystal is relaxed with density functional theory in a plane-wave PAW code, using r²SCAN+D3, with spin. That is r²SCAN, a meta-GGA functional, with the D3(BJ) correction for dispersion forces. DFT starts from a learned potential's guess (PET-MAD or PET-OMat) where that lies near the starting structure, and from the starting structure too where the guess goes far. A few collinear magnetic orders are tried wherever a moment survives, and the relaxation keeps the starting symmetry unless such an order lowers it. All this is at 0 K, for perfectly ordered crystals, without zero-point energy, spin–orbit coupling or a Hubbard U. D3 adds an attraction between pairs of atoms, whose strength goes by their elements and their numbers of neighbours. It is used with Becke–Johnson damping and without its three-body term. D4 has one, but its pair terms differ too, since they depend on charges and have other fitted numbers. In the binding between layers, chains or molecules, that difference outweighed the triples in about half of 38 crystals that we compared. For some elements the pairs' strength can change abruptly with the number of neighbours, which put steps of up to 75 meV per atom in the energies of their measured crystals as we scaled the cells. Such steps turned up with Cr, Mn, Fe, Co, Ni, Ge, Mo, Tc, Ru, Pd, In, Sn, W, Re, Tl and Pb, though seldom with some of them.", "caveats": ["The ground state's runs didn't search the filling of the open d or f shell, so a state of lower energy, perhaps with a gap, may have been missed."]}, "notes": ["The dispersion term of r²SCAN+D3 can change abruptly with an atom's number of neighbours. As we scaled measured crystals' cells, this put steps of up to 53 meV per atom in the energies of some with Cr. We didn't check this crystal or its elements' references for such a step. One could make its cell and energy wrong."], "caution": "Some of these results are doubtful; see the notes after them.", "values": {"volume_Å3_per_atom": 13.07, "density_g_per_cm3": 4.34, "formation_energy_eV_per_atom": -2.853, "band_gap_eV": 0.0, "magnetic_order": "ferromagnetic", "net_spin_moment_μB_per_formula_unit": 1.0, "largest_atomic_spin_moment_μB": 0.8}, "structure": {"origin_choice": 2, "cell": {"a": 7.095, "c": 6.232}, "sites": [["Y", "4a", 0, 0.75, 0.125], ["Cr", "4b", 0, 0.25, 0.375], ["O", "16h", 0, 0.0661, 0.2025]], "relaxed_in": "r²SCAN+D3", "starting_structure": "a measured one from the Crystallography Open Database", "before_relaxation": {"space_group": "I4_1/amd", "origin_choice": 2, "cell": {"a": 7.112, "c": 6.251}, "sites": [["Y", "4a", 0, 0.75, 0.125], ["Cr", "4b", 0, 0.25, 0.375], ["O", "16h", 0, 0.068, 0.207]]}}, "measured": ["Measured at an unlisted temperature: a = 7.112 Å and c = 6.251 Å (Comptes Rendus Hebdomadaires des Seances de l'Academie des Sciences 259, 411, 1964; COD 1008143). The relaxed volume is 0.8% smaller. In the measured cell, the relaxed fractional coordinates put every atom within 0.04 Å of its measured place."], "notes_on_the_results": {"notes": ["Relaxed YCrO₄: space group I4_1/amd, 12 atoms in the primitive cell, 13.07 Å³ per atom, 4.34 g/cm³", "Neighbours: Y has 8 O (4 at 2.29 and 4 at 2.42 Å) [distorted YO₈ triangular dodecahedron]. Cr has 4 O at 1.69 Å [CrO₄ tetrahedron, angles 101 to 114°]. O has 1 Cr at 1.69 Å and 2 Y at 2.29 and 2.42 Å. The shortest Y–Cr distance is 3.12 Å, Y–Y 3.87 Å and Cr–Cr 3.87 Å.", "Formation energy: −2.853 eV per atom, from hcp Y (space group P6_3/mmc, ferromagnetic in r²SCAN+D3, unlike the real metal; the moments lower it by about 40 meV per atom), antiferromagnetic bcc Cr (space group Im-3m) and O₂ molecules.", "D3's coefficients for Cr aren't steady in this crystal. As its lengths go from 85% to 102%, their change moves D3's energy by 14.7 meV per atom, by the program s-dftd3. In our tests of HSE06+D3, crystals in which it moved by over 8 meV per atom typically came out 2% larger in volume than in r²SCAN+rVV10, and others 3% smaller. So this cell and its energy may be false.", "Magnetism: ferromagnetic, with a net moment of 1.00 μB per formula unit (μ₀M = 0.149 T). The moments within atomic spheres, whose radii are about 0.4 of each atom's shortest bond and so grow with it, are Cr 0.80 μB.", "This is the lowest state found from 18 collinear starts. On the structure relaxed from parallel spins, rougher runs with fewer k-points give the states these energies in meV per Cr, by the share of Cr–Cr pairs that are opposed: parallel, 0; 1/4 at 3.87 Å, 1/4 at 5.87 Å and half at 5.91 Å, +10.1; 1/4 at 3.87 Å, 3/4 at 5.87 Å and half at 5.91 Å, +16.8; half at 3.87 Å, half at 5.87 Å and half at 5.91 Å, +16.8; all at 3.87 Å, all at 5.87 Å and none at 5.91 Å, +32. An order that turns over less often, as with two layers up and two down, or unevenly, as with one spin in four, lies closer to parallel spins, at +10.1 meV per Cr in the rougher runs, but isn't counted as the best other state. The list leaves out further states, from +26 up.", "The Cr ions lie on a symmetry axis with their d level partly filled. Uniform strains that split it led to no clearly lower state, but no run started from a Jahn–Teller distortion that alternates from ion to ion. So r²SCAN+D3 could have missed a gap that needs such a distortion, or an order of the orbitals or charges.", "Band gap (r²SCAN+D3): none, so it is a metal. The density of states at the Fermi level, averaged over about 0.1 eV, is 0.53 per eV per atom. Its spin polarisation is 100%, in favour of the majority spin. It is a half-metal: the minority spin has a gap of 3.15 eV, with the Fermi level 2.52 eV above the gap's lower edge."], "on_the_method": {"caveats": ["D3's coefficients for Cr aren't steady in this crystal. As its lengths go from 85% to 102%, their change moves D3's energy by 14.7 meV per atom, by the program s-dftd3. In our tests of HSE06+D3, crystals in which it moved by over 8 meV per atom typically came out 2% larger in volume than in r²SCAN+rVV10, and others 3% smaller. So this cell and its energy may be false.", "D3's coefficients change steeply with this crystal's size, which may have given it a false cell, energy, modulus or magnetic order."]}}, "run_times": {"this_calculation": ["r²SCAN+D3 single point, 17 runs: from 4 s (12 atoms, 5×5×5 k-mesh, light settings) to 21 s (24 atoms, 48 k-points, spin-polarised, light settings) on 4 vCPUs (AMD EPYC), summing to 2.6 min.", "r²SCAN+D3 single point, 9 runs (spin-polarised): from 7 s (12 atoms, 576 k-points) to 52 s (48 atoms, 32 k-points, light settings) on 16 vCPUs, summing to 2.9 min.", "r²SCAN+D3 relaxation, 2 runs (12 atoms, 256 k-points, spin-polarised): 8 s (6 steps) and 41 s (8 steps) on 16 vCPUs (AMD EPYC).", "r²SCAN+D3 single point with band energies, 2 runs (12 atoms, 576 k-points, spin-polarised): 11 s (bands at 146 k-points) and 15 s (bands at 9 k-points) on 16 vCPUs (AMD EPYC).", "s-dftd3, D3 dispersion energies at several volumes (12 atoms): 1 s on 4 vCPUs (AMD EPYC).", "Together these used 76 vCPU-minutes."]}}